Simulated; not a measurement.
{"formula": "BP", "space_group": "P6_3mc", "property": "point defect", "of": {"defect": "B vacancy"}, "method": {"name": "HSE06 supercell at one k-point, with the atoms held where r²SCAN left them after a search in PBEsol, and corrected for its size", "program": "VASP 6.6.1, with our DFT code for the band gap and the permittivities, our DFT code for the step to the valence-band top, and pydefect 0.10.1 for the correction", "known_error": "This sort of defect wasn't checked systematically, but donors' levels deeper than 0.1 eV were 0.3 eV from measured ones on average, and anion vacancies' 0.5 eV. Any check of this hybrid's levels against measurement, here or in the notes, used r²SCAN's step from the supercell's highest filled level to the valence-band top. None was repeated with the hybrid's own step, which is used here. That step is calculated in our DFT code, and is taken to be the same in VASP."}, "notes": ["Charges from +1 to −3 were calculated, in a supercell of 72 atoms whose images lie 9.6 Å apart. There, at one mean-value k-point, away from Γ, VASP relaxed 26 defect structures with PBEsol, and then, with r²SCAN, the best at each charge that the defect held. A relaxation stops, often at its first step in the second functional, once it is predicted to gain under 4 meV more in the first or 8 meV in the second, and that gain is counted. One that runs out of steps may have up to 50 meV left. The size correction (after Kumagai and Oba) uses a static permittivity of 8.6 to 9.1 by axis.", "At a charge of −1 or above, the vacancy's holes can bond the anions around it in many ways. So further starting structures brought those anions together, or moved one towards the empty site. The most promising new structures, if any, were also relaxed in r²SCAN, and count where it finds them clearly lower. A still lower one isn't ruled out.", "The remaining notes are on the crystal's structure and ground state.", "A real form can lie above another if it is made at high pressure or temperature. DFT can also misrank two forms, as r²SCAN puts rutile above anatase, and hcp Co above bcc.", "The gap in r²SCAN is typically 20 to 30% too narrow, by our tests."], "caution": "Some of these results are doubtful; see the notes after them.", "structure": {"cell": {"a": 3.191, "c": 5.295}, "sites": [["B", "2b", "1/3", "2/3", 0], ["P", "2b", "1/3", "2/3", 0.3742]], "relaxed_in": "r²SCAN", "starting_structure": "a calculated one from the Materials Project"}, "values": {"host_band_gap_eV": 1.71, "stable_charges": [0, -1, -2], "further_charges_may_be_stable": true, "transition_levels": [{"charges": "0/-1", "above_valence_band_eV": 0.68, "below_conduction_band_eV": 1.03}, {"charges": "-1/-2", "above_valence_band_eV": 1.32, "below_conduction_band_eV": 0.39}]}, "ground_state": {"method": "r²SCAN", "program": "our DFT code", "energy_above_hull_meV_per_atom": 14, "magnetic_order": "none"}, "notes_on_the_results": {"notes": ["VASP then ran HSE06 on four of the defect's structures and on the perfect cell, with the atoms held. Those are the states that were stable in r²SCAN or might become so, and the hybrid hasn't tested any other charge. The valence-band top is the perfect cell's highest level, moved by HSE06's own step from its k-point to the true top, and the gap of 1.7 eV is HSE06's by our DFT code. The step from the perfect cell's highest filled level to the valence-band top is 0.58 eV, by two HSE06 runs in our DFT code on r²SCAN's structures: the perfect supercell at its one k-point, and the crystal's own cell on a k-mesh. Having only one k-point shifts that level, usually downwards through the exact exchange, and counting the step from it cancels that error.", "As the Fermi level rises through the gap, the defect's charge goes from 0 to −1, then −2. (0/−1) lies 0.68 eV above the valence-band top and 1.03 eV below the conduction-band bottom. (−1/−2) lies 1.32 eV above the valence-band top and 0.39 eV below the conduction-band bottom. No positive state was found to be stable in the gap (though +1 misses by under 0.01 eV).", "Counting from the valence-band top, the study from r²SCAN's energies, in the same gap, has (0/−1) at 0.82 eV; (−1/−2) at 1.48 eV.", "At a charge of −2, with one unpaired electron and 39% of the atoms' spin on one P, its 4 nearest P (at first 1.96 Å away) move about 0.05 Å inwards. At a charge of −1, its 4 nearest P (at first 1.96 Å away) move by under 0.05 Å on average. At a charge of 0, with one unpaired electron and 61% of the atoms' spin on three P, its 4 nearest P (at first 1.96 Å away) move about 0.05 Å outwards.", "The closed shell at a charge of −3 didn't come out stable, but may be, since in r²SCAN the size correction and the valence-band top's move to HSE06's come to over two thirds of its level's height.", "The remaining notes are on the crystal's structure and ground state.", "The crystal lies 14 meV per atom above another structure of this formula, a measured one (COD 9008835) in space group F-43m."]}, "run_times": {"this_property": ["Our DFT code, r²SCAN single point (4 atoms, 245 k-points): 3 s on 4 vCPUs (Intel Xeon 6975P-C).", "Our DFT code, HSE06 single point with band energies (4 atoms, 405 k-points, bands at 1 k-point): 20 s on 16 vCPUs (Intel Xeon).", "Our DFT code, r²SCAN single point with band energies (4 atoms, 486 k-points, bands at 4 k-points): 3 s on 4 vCPUs (Intel Xeon 6975P-C).", "Our DFT code, r²SCAN DFPT Γ-point phonons, permittivity and Born charges with their ground state (4 atoms, 405 k-points, further k-points of its own for the field's response): 23 s on 4 vCPUs (Intel Xeon).", "pydefect, finite-size charge corrections, 35 runs: 2 to 3 s each on 4 vCPUs, summing to 77 s.", "Our DFT code, HSE06 single point of the perfect supercell for the step to the valence-band top (72 atoms, 1 k-point): 15 s on 16 vCPUs (Intel Xeon).", "Our DFT code, HSE06 single point with band edges for the step to the valence-band top (4 atoms, 405 k-points): 10 s on 16 vCPUs (Intel Xeon).", "Its runs, timed or not, include those on the perfect crystal, and the semilocal search for the defect's structures."]}}